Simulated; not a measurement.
{"layers_of": "BH", "formula": "BH", "series": "Only the coverage changes.", "face": "Ir(211)", "about": "Part of a network of reactions for the thermal atomic layer deposition of Ir on itself. The slab was cut from the crystal at rev-vdW-DF2's lattice (a = 3.859 Å), and is 8.5 Å thick, with its lowest 50% of atoms held. It has (111) terraces three atoms wide, between (100) steps. In rev-vdW-DF2's tests of this slab with Cl, CO and an adatom, a finer k-mesh than the energies' moved an energy of adsorption by up to 0.008 eV (0.4%), a wider cell (where the site was the same) by 0.009 eV (0.5%), and more held layers by 0.02 eV (1.2%), where the percentages are of those energies' mean size.", "method": "Plane-wave PAW DFT in our DFT code. rev-vdW-DF2 made the structures and vibrations, from starts that learned potentials proposed, and r²SCAN+rVV10, optB88-vdW and RPBE are single points on those structures. optB88-vdW is close kin to rev-vdW-DF2, so their agreement shows little. RPBE has no dispersion, so it binds large fragments too weakly, to the slab and to each other. A star marks what is adsorbed. Energies are electronic, with no zero-point energy unless they say so. PET-MAD ran with D3 dispersion. The slab is Ir72, with its lowest 36 atoms held, in a cell of 1.09 nm² by 25 Å, with a dipole correction. Its k-mesh is 2×2 shifted for structures and 3×3 shifted for energies, which are extrapolated from a Gaussian smearing of 0.2 eV. Each energy had a search for lower electronic states. rev-vdW-DF2's also tested for a magnet, and the other methods have spin only where it found one. Each layer is the lowest that was found with every copy whole and touching the slab, and with no atom of the slab over about 1.8 Å from its site. It has to repeat with the cell, so an order that doesn't fit is missed. Copies may not come within bonding distance, of about 1.25 single bonds, except by metal, Si or B atoms, or as bare P. Nothing here tests a layer against breaking up, or against a compound of the film.", "known_errors": ["Against 9 binding energies of H, O and small molecules on Ru, Rh and Ir, derived from measurements, the mean absolute error was 0.33 eV (29% of the mean size) in rev-vdW-DF2, 0.49 (43%) in r²SCAN+rVV10, 0.33 (29%) in optB88-vdW and 0.29 (25%) in RPBE. In rev-vdW-DF2, all of them were too strong. RPBE's error is mostly that of NH₃ and two alkanes, which it binds too weakly or not at all. In rev-vdW-DF2, 7 differences between them of over 0.2 eV (0.61 on average) were 25% off, and 100% had the right sign. So rev-vdW-DF2 missed our pass mark (0.2 eV and 25%, with differences under 50% off and 85% right in sign). Trends between faces are barely tested. No measured case had a halogen, a precursor or a large ligand, or was on Mo or a compound.", "Against the 7 densest layers seen in vacuum on Ru and Rh, the mean absolute error was 0.10 of a layer (17% of the mean size) in rev-vdW-DF2, 0.14 (23%) in r²SCAN+rVV10, 0.10 (17%) in optB88-vdW and 0.08 (14%) in RPBE. Ours end where one more molecule binds by under 30 kT, partly at assumed temperatures, and Cl's and Br's were 56% and 31% too dense in rev-vdW-DF2, though slow sticking may limit the measured ones. Against 2 measured falls of binding with coverage on Ru, the mean absolute error was 0.18 eV (41% of the mean size) in rev-vdW-DF2, 0.15 (34%) in r²SCAN+rVV10, 0.18 (40%) in optB88-vdW and 0.07 (16%) in RPBE. So rev-vdW-DF2 met our pass mark (20% in the layers, and 0.2 eV and 50% in the falls). No measured case was of a large ligand, or on Mo or a compound.", "For 42 random fragments and faces, a search twice as long from another seed differed by 0.010 eV a copy on average over 216 counts (4% of their mean change with coverage), and 0.24 at worst, where no atom of the slab had moved by over 0.8 Å. Where one had, it was 0.037 eV a copy on average over 69 counts (11% of their mean change with coverage), and 0.23 at worst.", "In 54 random cases with no spin in the narrower cells, VASP's r²SCAN+rVV10 gave the changes in a copy's mean energy with coverage within 0.011 eV of this program's on average (2.4% of their mean size), and 0.05 eV at worst."], "search": "At each count the learned potential PET-MAD began 80 to 96 relaxations, of ordered and random arrangements and of changes to the lowest. Another learned potential also ranked the lowest, with short anneals. DFT relaxed up to 4 of each count, and a lower one may exist.", "reaction": "BH3(g) → BH* + H2(g)", "how_to_read": "A further copy's energy is the mean for those added since the row before. Structures have z from the clean slab's highest atom. Distances between copies leave out H. Only the last listed copy vibrates, with everything else still, and it needn't be a typical one.", "clean_face_in_rev-vdW-DF2": {"sides_Å": [[10.57, 0.0], [-2.11, 10.35]], "repeats_of_its_smallest_cell": 6, "work_function_eV": 5.53, "highest_atoms_Å": "Ir 5.99 0.87 -2.24; Ir 5.99 9.50 -2.24; Ir 3.88 2.59 -2.25; Ir 8.11 7.77 -2.24; Ir -0.35 6.05 -2.25; Ir 1.77 4.32 -2.24; Ir 0.00 8.63 -1.35; Ir 2.11 6.90 -1.35; Ir 0.00 0.00 -1.35; Ir 4.23 5.18 -1.35; Ir 6.34 3.45 -1.35; Ir 8.45 1.72 -1.35; Ir 2.45 9.48 -0.72; Ir 4.57 7.75 -0.72; Ir 2.45 0.85 -0.72; Ir 6.68 6.03 -0.72; Ir 8.79 4.30 -0.72; Ir 0.34 2.57 -0.72; Ir 4.87 1.65 0.00; Ir 6.98 -0.08 0.00; Ir 2.76 3.38 0.00; Ir 6.98 8.55 0.00; Ir -1.47 6.83 0.00; Ir 0.64 5.10 0.00"}, "layers": [{"copies": 1, "per_nm²": 0.9, "each_further_copy_eV": {"rev-vdW-DF2": -2.54, "r²SCAN+rVV10": -2.78, "optB88-vdW": -2.33, "RPBE": -2.18, "range": "0.60 eV, 24% of their mean size (0.45 eV without RPBE)", "signs": "agree"}, "in_rev-vdW-DF2": {"copies_by_their_bonds": {"B to 4 Ir": 1}, "bonds_to_the_slab_Å": {"B–Ir": "2.22 to 2.24"}, "mean_bader_charge_e": 0.16, "work_function_eV": 5.55, "largest_move_of_a_slab_atom_Å": 0.05, "the_last_copy's_wavenumbers_cm-1": "325 343 449 606 611 2446", "structure_Å": "B 0.71 7.34 0.35; H 1.05 7.76 1.44"}}, {"copies": 6, "per_nm²": 5.5, "each_further_copy_eV": {"rev-vdW-DF2": -2.31, "r²SCAN+rVV10": -2.49, "optB88-vdW": -2.13, "RPBE": -1.94, "range": "0.55 eV, 25% of their mean size (0.36 eV without RPBE)", "signs": "agree"}, "mean_of_all_copies_eV": {"rev-vdW-DF2": -2.34, "r²SCAN+rVV10": -2.53, "optB88-vdW": -2.16, "RPBE": -1.98}, "in_rev-vdW-DF2": {"copies_by_their_bonds": {"B to 4 Ir": 4, "B to 3 Ir": 2}, "bonds_to_the_slab_Å": {"B–Ir": "2.11 to 2.30"}, "to_the_nearest_other_copy_Å": "2.87 to 4.03", "mean_bader_charge_e": 0.2, "work_function_eV": 5.67, "largest_move_of_a_slab_atom_Å": 0.12, "the_last_copy_is_bonded": "B to 3 Ir", "the_last_copy's_wavenumbers_cm-1": "318 338 528 541 577 2519", "structure_Å": "B 2.94 5.64 0.36; H 3.29 6.10 1.42; B 9.28 0.46 0.36; H 9.63 0.92 1.42; B 0.71 7.45 0.36; H 1.09 7.89 1.42; B 7.05 2.28 0.36; H 7.43 2.71 1.42; B 7.36 6.86 1.12; H 7.15 6.60 2.28; B 3.14 1.68 1.12; H 2.92 1.42 2.28"}}, {"copies": 10, "per_nm²": 9.1, "each_further_copy_eV": {"rev-vdW-DF2": -1.94, "r²SCAN+rVV10": -2.04, "optB88-vdW": -1.78, "RPBE": -1.55, "range": "0.49 eV, 27% of their mean size (0.26 eV without RPBE)", "signs": "agree"}, "mean_of_all_copies_eV": {"rev-vdW-DF2": -2.18, "r²SCAN+rVV10": -2.34, "optB88-vdW": -2.01, "RPBE": -1.81}, "in_rev-vdW-DF2": {"copies_by_their_bonds": {"B to 4 Ir": 5, "B to 3 Ir": 5}, "bonds_to_the_slab_Å": {"B–Ir": "2.09 to 2.39"}, "to_the_nearest_other_copy_Å": "2.73 to 2.81", "mean_bader_charge_e": 0.23, "work_function_eV": 5.71, "largest_move_of_a_slab_atom_Å": 0.2, "the_last_copy_is_bonded": "B to 4 Ir", "the_last_copy's_wavenumbers_cm-1": "309 350 474 616 689 2464", "structure_Å": "B 5.08 3.95 0.35; H 5.42 4.41 1.42; B 9.44 5.08 1.21; H 9.10 4.65 2.27; B 3.19 10.42 1.22; H 2.85 10.12 2.34; B 1.06 3.39 1.22; H 0.85 3.02 2.34; B 7.37 6.86 1.25; H 7.03 6.44 2.32; B 5.26 8.60 1.26; H 4.92 8.19 2.33; B -1.26 9.25 0.32; H -0.85 9.73 1.36; B 2.96 5.78 0.33; H 3.32 6.21 1.40; B 0.85 7.52 0.32; H 1.22 7.97 1.38; B 9.25 0.68 0.31; H 9.63 1.08 1.39"}}, {"copies": 12, "per_nm²": 11.0, "each_further_copy_eV": {"rev-vdW-DF2": -1.91, "r²SCAN+rVV10": -2.01, "optB88-vdW": -1.72, "RPBE": -1.47, "range": "0.54 eV, 30% of their mean size (0.29 eV without RPBE)", "signs": "agree"}, "mean_of_all_copies_eV": {"rev-vdW-DF2": -2.14, "r²SCAN+rVV10": -2.28, "optB88-vdW": -1.96, "RPBE": -1.75}, "in_rev-vdW-DF2": {"copies_by_their_bonds": {"B to 4 Ir": 6, "B to 3 Ir": 6}, "bonds_to_the_slab_Å": {"B–Ir": "2.13 to 2.33"}, "to_the_nearest_other_copy_Å": "2.73", "mean_bader_charge_e": 0.24, "work_function_eV": 5.7, "largest_move_of_a_slab_atom_Å": 0.21, "the_last_copy_is_bonded": "B to 3 Ir", "the_last_copy's_wavenumbers_cm-1": "295 335 586 622 714 2574", "structure_Å": "B 7.21 2.36 0.32; H 7.57 2.81 1.38; B -1.25 9.26 0.32; H -0.88 9.71 1.38; B 2.98 5.81 0.32; H 3.35 6.26 1.38; B 5.10 4.09 0.32; H 5.46 4.53 1.38; B 9.32 0.63 0.32; H 9.69 1.08 1.38; B 1.04 3.43 1.26; H 0.71 3.03 2.34; B 7.38 6.89 1.26; H 7.05 6.48 2.34; B 9.50 5.16 1.26; H 9.17 4.75 2.34; B 5.27 8.61 1.26; H 4.94 8.21 2.34; B 3.16 1.71 1.26; H 2.83 1.30 2.34; B 0.87 7.54 0.32; H 1.24 7.98 1.38; B 5.27 -0.02 1.26; H 4.94 -0.42 2.34"}}, {"copies": 18, "per_nm²": 16.4, "each_further_copy_eV": {"rev-vdW-DF2": -1.64, "r²SCAN+rVV10": -1.74, "optB88-vdW": -1.46, "RPBE": -1.28, "range": "0.46 eV, 30% of their mean size (0.28 eV without RPBE)", "signs": "agree"}, "mean_of_all_copies_eV": {"rev-vdW-DF2": -1.97, "r²SCAN+rVV10": -2.1, "optB88-vdW": -1.79, "RPBE": -1.59}, "in_rev-vdW-DF2": {"copies_by_their_bonds": {"B to 4 Ir": 6, "B to 3 Ir": 6, "B to 2 Ir": 6}, "bonds_to_the_slab_Å": {"B–Ir": "2.14 to 2.25"}, "to_the_nearest_other_copy_Å": "1.75 to 2.73", "contacts_of_bonding_length_between_copies": {"B–B": 6, "B–H": 6}, "mean_bader_charge_e": 0.24, "work_function_eV": 5.23, "largest_move_of_a_slab_atom_Å": 0.29, "the_last_copy_is_bonded": "B to 2 Ir", "the_last_copy's_wavenumbers_cm-1": "390 417 653 727 795 2618", "structure_Å": "B 9.25 0.55 0.24; H 9.53 0.89 1.46; B 2.91 5.72 0.24; H 3.19 6.06 1.46; B 7.95 5.42 1.13; H 7.69 5.10 2.26; B 3.72 0.24 1.13; H 3.46 -0.07 2.26; B 1.61 1.97 1.13; H 1.35 1.65 2.26; B 5.83 7.14 1.13; H 5.58 6.83 2.26; B 3.72 8.87 1.13; H 3.46 8.56 2.26; B -0.51 3.69 1.13; H -0.76 3.38 2.26; B 6.53 1.53 1.71; H 6.55 1.55 2.90; B 0.19 6.70 1.71; H 0.21 6.73 2.90; B 7.14 2.27 0.24; H 7.42 2.61 1.46; B 0.80 7.45 0.24; H 1.08 7.79 1.46; B -1.32 9.17 0.24; H -1.04 9.52 1.47; B 5.02 4.00 0.24; H 5.30 4.34 1.46; B 8.65 8.43 1.71; H 8.66 8.45 2.90; B 4.42 3.25 1.71; H 4.43 3.27 2.90; B 6.53 10.16 1.71; H 6.55 10.18 2.90; B 2.30 4.98 1.71; H 2.32 5.00 2.90"}}, {"copies": 20, "per_nm²": 18.3, "each_further_copy_eV": {"rev-vdW-DF2": -0.86, "r²SCAN+rVV10": -0.93, "optB88-vdW": -0.62, "RPBE": -0.53, "range": "0.40 eV, 54% of their mean size (0.31 eV without RPBE)", "signs": "agree"}, "mean_of_all_copies_eV": {"rev-vdW-DF2": -1.86, "r²SCAN+rVV10": -1.98, "optB88-vdW": -1.68, "RPBE": -1.49}, "in_rev-vdW-DF2": {"copies_by_their_bonds": {"B to 3 Ir": 8, "B to 2 Ir": 6, "B to 4 Ir": 4, "B to 5 Ir": 2}, "bonds_to_the_slab_Å": {"B–Ir": "2.08 to 2.59"}, "to_the_nearest_other_copy_Å": "1.74 to 2.54", "contacts_of_bonding_length_between_copies": {"B–B": 12, "B–H": 6}, "mean_bader_charge_e": 0.22, "work_function_eV": 5.08, "largest_move_of_a_slab_atom_Å": 0.4, "the_last_copy_is_bonded": "B to 4 Ir", "the_last_copy's_wavenumbers_cm-1": "422 495 678 885 1300 2022", "structure_Å": "B 8.72 8.44 1.74; H 8.75 8.49 2.93; B 2.43 5.13 1.74; H 2.52 5.24 2.92; B 2.96 5.79 0.22; H 3.28 6.17 1.43; B -1.30 9.15 0.24; H -0.98 9.51 1.45; B 3.49 8.90 1.12; H 2.99 8.61 2.17; B 3.72 0.24 1.08; H 3.44 -0.11 2.19; B -0.73 3.72 1.12; H -1.24 3.43 2.17; B 7.95 5.42 1.08; H 7.66 5.07 2.19; B 5.30 8.65 1.62; H 5.18 8.50 2.80; B 5.91 6.93 1.12; H 5.72 6.37 2.17; B 1.68 1.75 1.12; H 1.49 1.20 2.17; B 4.50 3.26 1.74; H 4.53 3.31 2.93; B 8.77 -0.05 1.74; H 8.86 0.06 2.92; B 5.04 3.98 0.24; H 5.36 4.33 1.45; B 9.30 0.61 0.22; H 9.62 0.99 1.43; B 7.12 2.28 0.24; H 7.40 2.67 1.45; B 6.53 1.61 1.74; H 6.57 1.64 2.93; B 1.07 3.47 1.62; H 0.95 3.32 2.80; B 0.18 6.78 1.74; H 0.23 6.82 2.93; B 0.78 7.46 0.24; H 1.06 7.85 1.45"}}, {"copies": 22, "per_nm²": 20.1, "each_further_copy_eV": {"rev-vdW-DF2": -0.46, "r²SCAN+rVV10": -0.51, "optB88-vdW": -0.16, "RPBE": 0.07, "range": "0.58 eV, 193% of their mean size (0.35 eV without RPBE)", "signs": "differ, but only by RPBE's"}, "mean_of_all_copies_eV": {"rev-vdW-DF2": -1.73, "r²SCAN+rVV10": -1.85, "optB88-vdW": -1.54, "RPBE": -1.35}, "in_rev-vdW-DF2": {"copies_by_their_bonds": {"B to 3 Ir": 10, "B to 2 Ir": 6, "B to 5 Ir": 3, "B to 4 Ir": 3}, "bonds_to_the_slab_Å": {"B–Ir": "2.07 to 2.59"}, "to_the_nearest_other_copy_Å": "1.72 to 2.36", "contacts_of_bonding_length_between_copies": {"B–B": 11, "B–H": 6}, "mean_bader_charge_e": 0.24, "work_function_eV": 4.94, "largest_move_of_a_slab_atom_Å": 0.42, "the_last_copy_is_bonded": "B to 3 Ir", "the_last_copy's_wavenumbers_cm-1": "361 407 620 828 840 2620", "structure_Å": "B 9.42 0.75 0.23; H 9.64 1.03 1.49; B 2.71 5.48 0.24; H 3.05 5.89 1.44; B 7.90 5.25 1.07; H 7.62 4.75 2.13; B 3.57 0.16 1.07; H 3.13 -0.22 2.13; B 1.61 1.66 1.15; H 1.39 1.10 2.19; B 5.04 6.22 0.61; H 4.86 6.06 1.78; B 2.97 7.91 0.61; H 2.86 7.70 1.78; B -0.81 3.63 1.15; H -1.31 3.31 2.19; B 6.66 1.69 1.71; H 6.74 1.76 2.90; B 0.11 6.70 1.81; H 0.14 6.73 3.01; B 7.19 2.37 0.20; H 7.45 2.76 1.41; B 0.69 7.38 0.31; H 0.94 7.78 1.53; B -1.23 9.25 0.20; H -0.90 9.58 1.41; B 4.98 3.87 0.31; H 5.32 4.20 1.53; B 8.78 8.59 1.71; H 8.83 8.68 2.90; B 4.43 3.18 1.81; H 4.45 3.20 3.01; B 6.68 10.34 1.71; H 6.71 10.37 2.91; B 2.24 4.90 1.79; H 2.38 5.07 2.97; B 3.27 10.25 1.47; H 3.22 9.87 2.60; B 1.01 3.39 1.64; H 0.84 3.18 2.80; B 7.27 6.98 1.47; H 6.92 6.86 2.60; B 5.28 8.62 1.37; H 5.02 8.31 2.49"}}, {"copies": 23, "per_nm²": 21.0, "each_further_copy_eV": {"rev-vdW-DF2": -0.12, "r²SCAN+rVV10": -0.1, "optB88-vdW": 0.09, "RPBE": 0.27, "range": "0.39 eV, 269% of their mean size (0.21 eV without RPBE)", "signs": "differ"}, "mean_of_all_copies_eV": {"rev-vdW-DF2": -1.66, "r²SCAN+rVV10": -1.77, "optB88-vdW": -1.47, "RPBE": -1.28}, "in_rev-vdW-DF2": {"copies_by_their_bonds": {"B to 3 Ir": 11, "B to 2 Ir": 6, "B to 4 Ir": 3, "B to 5 Ir": 3}, "bonds_to_the_slab_Å": {"B–Ir": "2.07 to 2.50"}, "to_the_nearest_other_copy_Å": "1.72 to 2.39", "contacts_of_bonding_length_between_copies": {"B–B": 14, "B–H": 6}, "mean_bader_charge_e": 0.23, "work_function_eV": 4.86, "largest_move_of_a_slab_atom_Å": 0.48, "the_last_copy_is_bonded": "B to 3 Ir", "the_last_copy's_wavenumbers_cm-1": "368 491 548 822 863 2558", "structure_Å": "B 5.04 6.26 0.59; H 4.89 6.10 1.77; B 0.69 7.37 0.26; H 1.02 7.79 1.45; B 4.97 3.88 0.26; H 5.32 4.28 1.45; B 0.23 6.76 1.80; H 0.37 6.86 2.98; B 4.46 3.30 1.80; H 4.53 3.46 2.98; B 2.19 4.84 1.82; H 2.18 4.82 3.02; B 5.31 8.67 1.35; H 5.06 8.35 2.46; B 3.13 1.69 1.65; H 3.03 1.51 2.83; B 3.36 10.20 1.48; H 3.30 9.86 2.62; B 7.21 7.06 1.48; H 6.89 6.93 2.62; B 1.50 10.29 1.14; H 1.13 9.70 2.11; B 10.04 3.43 1.13; H 9.80 2.92 2.19; B 1.35 1.90 1.13; H 0.90 1.56 2.19; B 7.67 5.26 1.14; H 7.16 4.77 2.11; B -1.14 9.41 0.24; H -0.86 9.62 1.50; B 7.34 2.49 0.24; H 7.48 2.81 1.50; B 8.80 8.65 1.73; H 8.81 8.73 2.92; B 6.71 1.73 1.73; H 6.80 1.75 2.92; B 6.72 10.39 1.69; H 6.77 10.45 2.88; B 9.43 0.76 0.18; H 9.67 1.06 1.42; B 3.01 7.92 0.59; H 2.88 7.74 1.77; B 2.77 5.55 0.35; H 3.03 5.87 1.60; B -1.09 5.13 1.65; H -1.24 5.00 2.83"}}, {"copies": 24, "per_nm²": 21.9, "each_further_copy_eV": {"rev-vdW-DF2": -0.28, "r²SCAN+rVV10": -0.23, "optB88-vdW": -0.24, "RPBE": 0.1, "range": "0.38 eV, 179% of their mean size (0.05 eV without RPBE)", "signs": "differ, but only by RPBE's"}, "mean_of_all_copies_eV": {"rev-vdW-DF2": -1.6, "r²SCAN+rVV10": -1.71, "optB88-vdW": -1.42, "RPBE": -1.22}, "in_rev-vdW-DF2": {"copies_by_their_bonds": {"B to 3 Ir": 10, "B to 2 Ir": 6, "B to 4 Ir": 5, "B to 1 Ir": 2, "B to 5 Ir": 1}, "bonds_to_the_slab_Å": {"B–Ir": "2.06 to 2.59"}, "to_the_nearest_other_copy_Å": "1.67 to 2.45", "contacts_of_bonding_length_between_copies": {"B–B": 15, "B–H": 9}, "mean_bader_charge_e": 0.23, "work_function_eV": 4.47, "largest_move_of_a_slab_atom_Å": 0.76, "the_last_copy_is_bonded": "B to 3 Ir", "the_last_copy's_wavenumbers_cm-1": "374 517 534 827 904 2551", "structure_Å": "B 4.43 3.20 1.83; H 4.57 3.33 3.01; B 1.69 4.18 2.16; H 1.24 3.59 3.10; B -1.03 9.54 0.17; H -0.85 9.81 1.47; B 4.88 3.78 0.28; H 5.23 4.19 1.48; B -1.68 8.80 1.66; H -1.49 8.81 2.94; B 1.10 7.91 0.17; H 1.43 8.16 1.43; B 9.30 0.61 0.17; H 9.59 1.01 1.38; B 1.86 5.97 1.99; H 2.25 5.25 2.95; B 0.72 7.17 1.85; H 0.37 7.90 2.96; B 3.63 8.84 1.08; H 3.21 8.53 2.15; B 7.12 2.15 0.30; H 7.47 2.46 1.52; B 9.95 3.38 1.03; H 9.62 2.83 2.04; B 6.59 1.44 1.80; H 6.61 1.46 2.99; B 2.73 5.67 0.34; H 3.02 6.33 1.51; B 6.70 10.31 1.71; H 6.74 10.44 2.90; B -0.88 7.55 2.70; H -1.28 6.98 3.66; B 5.09 6.19 0.61; H 4.93 5.98 1.78; B 7.19 4.50 0.60; H 7.01 4.31 1.76; B 9.31 5.08 1.49; H 9.00 4.87 2.62; B 5.43 8.51 1.45; H 5.35 8.15 2.59; B 7.36 6.82 1.38; H 7.08 6.51 2.50; B 1.33 1.84 1.08; H 0.84 1.49 2.11; B 3.78 -0.02 1.13; H 3.57 -0.54 2.19; B 3.17 1.64 1.65; H 2.97 1.48 2.81"}}, {"copies": 26, "per_nm²": 23.8, "each_further_copy_eV": {"rev-vdW-DF2": 0.03, "r²SCAN+rVV10": 0.11, "optB88-vdW": 0.17, "RPBE": 0.47, "range": "0.44 eV, 226% of their mean size (0.14 eV without RPBE)", "signs": "too near zero to tell"}, "mean_of_all_copies_eV": {"rev-vdW-DF2": -1.48, "r²SCAN+rVV10": -1.57, "optB88-vdW": -1.29, "RPBE": -1.09}, "in_rev-vdW-DF2": {"copies_by_their_bonds": {"B to 3 Ir": 9, "B to 1 Ir": 6, "B to 4 Ir": 6, "B to 2 Ir": 5}, "bonds_to_the_slab_Å": {"B–Ir": "2.05 to 2.54"}, "to_the_nearest_other_copy_Å": "1.66 to 2.37", "contacts_of_bonding_length_between_copies": {"B–B": 19, "B–H": 9}, "mean_bader_charge_e": 0.21, "work_function_eV": 4.58, "largest_move_of_a_slab_atom_Å": 0.75, "the_last_copy_is_bonded": "B to 3 Ir", "the_last_copy's_wavenumbers_cm-1": "385 494 643 888 985 2555", "structure_Å": "B 5.07 6.14 0.59; H 4.91 5.94 1.76; B -0.86 7.44 2.68; H -1.26 6.86 3.65; B 9.48 4.93 1.37; H 9.26 4.57 2.49; B -1.60 8.72 1.64; H -1.45 8.70 2.93; B 6.95 10.07 1.78; H 7.05 10.10 2.97; B 4.85 3.80 0.33; H 5.25 4.16 1.53; B 0.73 7.18 1.83; H 0.40 7.81 2.98; B -0.99 9.53 0.16; H -0.77 9.73 1.48; B 3.64 8.78 1.20; H 3.36 8.02 2.10; B 6.87 1.98 0.46; H 7.11 2.57 1.63; B 4.30 3.32 1.87; H 4.27 3.56 3.03; B 9.33 2.73 0.52; H 9.22 2.54 1.69; B 9.35 0.41 0.23; H 9.83 0.74 1.42; B 2.75 5.67 0.29; H 3.01 6.24 1.51; B 4.12 10.20 2.52; H 4.48 9.68 3.53; B 1.15 7.99 0.18; H 1.35 8.26 1.46; B 7.08 1.39 2.21; H 7.94 1.64 3.02; B 1.50 4.15 2.04; H 0.98 3.59 2.95; B 1.80 5.93 1.89; H 2.10 5.17 2.86; B 5.30 1.22 2.56; H 4.82 1.56 3.60; B 2.51 10.15 1.73; H 1.57 9.74 2.36; B 1.21 1.89 0.99; H 0.66 1.60 2.02; B 2.89 1.45 1.50; H 2.71 1.20 2.65; B 5.56 8.23 1.40; H 5.50 7.89 2.54; B 7.44 6.66 1.36; H 7.16 6.37 2.49; B 7.21 4.45 0.61; H 7.08 4.28 1.78"}}], "denser_layers": "The search stopped at our limit of 24 copies a nm². The last rows may lie past any real saturation.", "whether_the_methods_agree_on_further_copies": {"margin_eV": 0.05, "on_each_member's_sign": {"agree": 6, "disagree": 3, "too_close_to_tell": 1}, "on_each_pair's_order": {"agree": 43, "disagree": 1, "too_close_to_tell": 1}}, "run_times": ["a search for a fragment's layers with the learned potential PET-MAD (124 atoms): 4,356 s on 16 vCPUs (AMD EPYC).", "anneals by molecular dynamics, and relaxations with a learned potential, and not DFT, 10 runs (74 to 124 atoms): 29 to 119 s each on one shared H100.", "relaxations with a learned potential, and not DFT, 10 runs (74 to 124 atoms): 1 to 2 s each on one shared H100.", "rev-vdW-DF2 relaxation of a slab in our DFT code, 42 runs (72 to 124 atoms): 37 to 226 s each on 16 vCPUs (AMD EPYC, Intel Xeon).", "rev-vdW-DF2 single point on a slab in our DFT code, with a search for lower electronic states, 12 runs (72 to 124 atoms): 23 to 678 s each on 16 vCPUs (AMD EPYC, Intel Xeon).", "r²SCAN+rVV10 single point on a slab in our DFT code, with a search for lower electronic states, 11 runs (72 to 124 atoms): 120 to 217 s each on 16 vCPUs (AMD EPYC).", "optB88-vdW single point on a slab in our DFT code, with a search for lower electronic states, 11 runs (72 to 124 atoms): 46 to 67 s each on 16 vCPUs (AMD EPYC).", "RPBE single point on a slab in our DFT code, with a search for lower electronic states, 11 runs (72 to 124 atoms): 37 to 216 s each on 16 vCPUs (AMD EPYC, Intel Xeon).", "rev-vdW-DF2 force constants of an adsorbate by finite differences in our DFT code, 10 runs (74 to 124 atoms): 169 to 570 s each on 16 vCPUs (AMD EPYC, Intel Xeon)."]}